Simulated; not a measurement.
{"formula": "BiCu2O2(AsO4)", "space_group": "Pnma", "property": "electronic permittivity and Born charges", "method": {"name": "HSE06 perturbation theory, with the ions held, on the structure from r²SCAN, in its magnetic order and averaged over that order's domains", "program": "dft", "known_error": "In our tests of HSE06 on 15 magnetic insulators, beside four in which it gave no value or didn't finish, the electronic permittivity was typically 6% from the measured one, and no crystal's mean error was much over 10%, except in two compounds of Eu, whose values were 20 and 51% too high."}, "notes": ["The indices and the reflectance, at normal incidence, hold well below the gap and above the vibrations, and the polarisability is by Clausius and Mossotti's relation. A single permittivity is a mean over directions, and the single index and the reflectance follow from the mean electronic permittivity. The principal indices are listed lowest first, and the birefringence is their spread.", "Tensors have x along a and y in the plane of a and b, and a Born tensor is that of the atom at its site's listed position, with a row for each direction of the field. An element's sites are numbered in the structure's order.", "The structure's stability wasn't tested in HSE06.", "The values leave out spin–orbit coupling.", "The remaining notes are on the crystal's structure and ground state.", "r²SCAN binds monovalent Cu in oxides too weakly against divalent Cu and the metal, by about 0.1 eV for each Cu atom in our test against measurement. So it makes Cu₂O unstable against CuO and Cu, though the real one is stable.", "r²SCAN can choose the wrong magnetic order, or give one to a crystal that really has none."], "caution": "Some of these results are doubtful; see the notes after them.", "values": {"electronic_permittivity": 4.38, "refractive_index": 2.09, "principal_refractive_indices": [2.032, 2.095, 2.148], "birefringence": 0.116, "reflectance_below_the_gap": 0.125, "electronic_polarisability_Å3_per_formula_unit": 15.7, "electronic_permittivity_tensor": [[4.13, 0, 0], [0, 4.61, 0], [0, 0, 4.39]], "born_charges_e": [{"site": "Bi", "mean": 4.32, "tensor": [[3.65, 0, -0.9], [0, 4.53, 0], [-0.15, 0, 4.8]]}, {"site": "Cu1", "mean": 2.04, "tensor": [[1.41, 0, -0.55], [0, 2.33, 0], [-0.46, 0, 2.39]]}, {"site": "Cu2", "mean": 1.99, "tensor": [[2.43, 0, -0.63], [0, 2.12, 0], [-0.45, 0, 1.42]]}, {"site": "As", "mean": 3.88, "tensor": [[3.66, 0, -0.59], [0, 4.14, 0], [0.12, 0, 3.84]]}, {"site": "O1", "mean": -2.07, "tensor": [[-1.47, 0, 0.21], [0, -2.07, 0], [0.09, 0, -2.67]]}, {"site": "O2", "mean": -2.03, "tensor": [[-2.1, 0, -0.61], [0, -1.32, 0], [-0.91, 0, -2.68]]}, {"site": "O3", "mean": -2.1, "tensor": [[-1.9, 0.09, 0.23], [0.55, -2.42, 0.34], [-0.13, 0.25, -1.99]]}, {"site": "O4", "mean": -1.97, "tensor": [[-1.89, -0.5, 0.06], [-0.59, -2.45, -0.47], [0.13, -0.36, -1.56]]}]}, "structure": {"cell": {"a": 12.181, "b": 5.248, "c": 7.774}, "sites": [["Bi", "4c", 0.0572, 0.25, 0.148], ["Cu", "4c", 0.1328, 0.25, 0.7252], ["Cu", "4c", 0.3034, 0.25, 0.4589], ["As", "4c", 0.3732, 0.25, 0.9828], ["O", "4c", 0.3775, 0.25, 0.7681], ["O", "4c", 0.4979, 0.25, 0.0714], ["O", "8d", 0.0894, 0.502, 0.8921], ["O", "8d", 0.2001, 0.0064, 0.5617]], "relaxed_in": "r²SCAN", "starting_structure": "a calculated one from the Materials Project"}, "ground_state": {"method": "r²SCAN", "program": "dft", "energy_above_hull_meV_per_atom": 18, "magnetic_order": "antiferromagnetic"}, "notes_on_the_results": {"notes": ["Where the gap without exact exchange is narrow or closed, as it is here, HSE06's electronic permittivity can be far off. In our test on PbS, as HSE06 relaxed it, it was 24% too low.", "The remaining notes are on the crystal's structure and ground state.", "In its magnetic order, a distortion shifts atoms by up to 0.02 Å, which is averaged out in the structure that is given.", "Without a U, the gap in r²SCAN of a compound with moments on an open d shell can be several times too narrow."]}, "run_times": {"this_property": ["HSE06 single point (80 atoms, 12 k-points, spin-polarised): 7.4 min on 16 vCPUs (AMD EPYC).", "HSE06 DFPT permittivity and Born charges with their ground state (80 atoms, 12 k-points, further k-points of its own for the field's response, spin-polarised): 57 min on 32 vCPUs (AMD EPYC).", "Together these used 32 vCPU-hours."]}}